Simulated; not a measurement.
{"formula": "CuAmF6", "space_group": "Fm-3m", "property": "effective masses", "method": {"name": "r²SCAN without spin–orbit coupling or phonons, as the bare bands' conductivity masses, averaged over each edge's carriers at 300 K", "program": "The DFT code and BoltzTraP2 26.3.1", "known_error": "We have no test on magnets or on f bands, whose masses depend strongly on the functional."}, "notes": ["The distance to the next band is the least at one k-point, among the states within 0.1 eV of the edge.", "The masses are averaged over magnetic domains.", "A density-of-states mass is that of one band with both spins which would hold as many carriers.", "The moments are held in their order, which a real crystal may have lost at 300 K. Another order, even of nearly the same energy, can halve or double a heavy mass.", "In reality an actinide's 5f bands are much changed by spin–orbit coupling and by correlation, which are left out, so the figures for any edge that is made of them are only a rough guide.", "Coordinates of k are in the reciprocal axes of the conventional cell.", "The remaining notes are on the crystal's structure and ground state.", "Nearly all the compounds of Am from which the hull is built are copies of like elements' compounds, so a missing competing phase is likelier than usual.", "A partly filled 5f shell has several states in r²SCAN, and a calculation can end in one that is up to 0.1 eV per atom above the lowest, with another gap and another ranking of the magnetic orders. In our tests against measurement, r²SCAN bound trivalent americium too weakly, by about 0.8 eV for each Am atom, and tetravalent by 0.4. So it can make americium divalent where it really isn't.", "The ground state's moments on americium are the spins alone, without the orbital moments that spin–orbit coupling brings. In trivalent americium, the usual kind, the orbital moment cancels the spin, so americium may really have no moment.", "r²SCAN puts the filled 5f levels of americium too high and the empty ones too low, so the real gap may be much wider than r²SCAN's, as it was by 1.5 to 2 eV in our tests of three dioxides.", "r²SCAN can choose the wrong magnetic order, or give one to a crystal that really has none."], "caution": "Some of these results are doubtful; see the notes after them.", "structure": {"cell": {"a": 8.276}, "sites": [["Cu", "4a", 0, 0, 0], ["Am", "4b", 0.5, 0.5, 0.5], ["F", "24e", 0.2385, 0, 0]], "relaxed_in": "r²SCAN", "starting_structure": "a guess, made by putting other elements into another crystal's structure, with its cell estimated from like compounds, by learned potentials and a fit to DFT's volumes"}, "values": {"electron_mass_mₑ": 2.3, "electron_density_of_states_mass_mₑ": 3.6, "effective_density_of_conduction_states_at_300_K_per_cm3": 1.7e+20, "conduction_bottom_at": "near k = (0.51, 0.51, 0)", "distance_to_the_next_conduction_band_of_its_spin_eV": 0.65, "distance_to_the_conduction_bottom_of_the_other_spin_eV": 2.6, "hole_mass_mₑ": 2.8, "hole_density_of_states_mass_mₑ": 4.1, "effective_density_of_valence_states_at_300_K_per_cm3": 2.1e+20, "valence_top_at": "W", "distance_to_the_next_valence_band_of_its_spin_eV": 0.41, "distance_to_the_valence_top_of_the_other_spin_eV": 0.92}, "ground_state": {"method": "r²SCAN", "program": "dft", "energy_above_hull_meV_per_atom": 17, "magnetic_order": "ferrimagnetic"}, "notes_on_the_results": {"notes": ["HSE06 puts the valence top near k = (0.51, 0.51, 0), so the holes' masses may differ from these.", "The gap of these bands, 0.43 eV, is well under HSE06's, 2.42, so their edges may be other states than the real ones, or have other shapes.", "The real crystal may be a metal, without these band edges.", "The remaining notes are on the crystal's structure and ground state.", "Another structure of this formula, one built by analogy with a form of CuPuF₆, in space group R-3, lies 6 meV per atom below the crystal.", "A distortion to a lower symmetry strains the crystal by up to 0.9% and shifts atoms by up to 0.08 Å, which is averaged out in the structure that is given."]}, "run_times": {"this_property": ["r²SCAN single point with band energies, 2 runs (8 atoms, 7×7×7 k-mesh, spin-polarised): 75 s (bands at 9 k-points) and 80 s (bands at 40 k-points) on 4 vCPUs (Intel Xeon).", "r²SCAN single point with band energies, 4 runs (8 atoms, 7×7×7 k-mesh, spin-polarised): from 41 s (bands at 258 k-points) to 52 s (bands at 320 k-points) on 16 vCPUs (Intel Xeon), summing to 2.9 min.", "BoltzTraP2, band interpolation and Boltzmann transport (8 atoms, 3 bands, 507 irreducible k-points): 22 s on 4 vCPUs (AMD EPYC).", "Together these used 59 vCPU-minutes."]}}